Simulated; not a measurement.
{"series": "PtF6* → PtF5* + F*, on the clean faces of conductors", "what_changes": "the face", "about": "These values are gathered from the members' own records, and the series may have further members that aren't given here. A pair of members is compared in the methods that have both. The methods disagree on it if two put it in opposite orders, each by more than any stated margin, and it's otherwise too close to tell if one is within that margin. Signs are counted likewise. A percentage is null where the mean size is within the margin. Agreement between methods doesn't show that they're right.", "quantities": [{"quantity": "the reaction's energy, in eV", "methods_and_checks": ["Plane-wave PAW DFT. rev-vdW-DF2 made the structures and vibrations, from starts that learned potentials proposed, and r²SCAN+rVV10, optB88-vdW and RPBE are single points on those structures. optB88-vdW is close kin to rev-vdW-DF2, so their agreement shows little, and RPBE has no dispersion, so it binds large fragments too weakly. A star marks what is adsorbed. Each fragment is alone in its cell on a clean face, where a film that grows is crowded and rough. Energies are electronic, with no zero-point energy unless they say so. Against 9 binding energies of H, O and small molecules on Ru, Rh and Ir, derived from measurements, the mean absolute error was 0.33 eV (29% of the mean size) in rev-vdW-DF2, 0.49 (43%) in r²SCAN+rVV10, 0.33 (29%) in optB88-vdW and 0.29 (25%) in RPBE. In rev-vdW-DF2, all of them were too strong. RPBE's error is mostly that of NH₃ and two alkanes, which it binds too weakly or not at all. In rev-vdW-DF2, 7 differences between them of over 0.2 eV (0.61 on average) were 25% off, and 100% had the right sign. So rev-vdW-DF2 missed our pass mark (0.2 eV and 25%, with differences under 50% off and 85% right in sign). Trends between faces are barely tested. No measured case had a halogen, a precursor or a large ligand, or was on Mo or a compound. In all 26 whole reactions that were checked against tabulated enthalpies (of metal halides, carbonyls and RuO₄), all four methods put the way from the gaseous precursor to the film too far uphill, by a mean 1.6 to 1.9 eV a molecule (47% to 57% of the mean size). Their spread doesn't show this error, and how it's shared among the steps is unknown."], "members": [{"member": "Pt(111)", "note": "PtF6* is taken as it lands from the gas, with no full bond from its Pt to the slab. A form with one may be much lower, and may be the one in which it lands on another face.", "rev-vdW-DF2": -0.27, "r²SCAN+rVV10": -0.34, "optB88-vdW": -0.25, "RPBE": 0.0}, {"member": "PtSi(011)", "note": "PtF6* is taken as it lands from the gas, with no full bond from its Pt to the slab. A form with one may be much lower, and may be the one in which it lands on another face.", "rev-vdW-DF2": -2.5, "r²SCAN+rVV10": -2.63, "optB88-vdW": -2.47, "RPBE": -2.3}], "agreement": {"margin": 0.05, "all methods but RPBE": {"on_each_member's_sign": {"agree": 2, "disagree": 0}, "on_each_pair's_order": {"agree": 1, "disagree": 0}}, "all methods": {"on_each_member's_sign": {"agree": 1, "disagree": 0, "too_close_to_tell": 1}, "on_each_pair's_order": {"agree": 1, "disagree": 0}}, "r²SCAN+rVV10 against rev-vdW-DF2": {"on_each_member's_sign": {"agree": 2, "disagree": 0}, "on_each_pair's_order": {"agree": 1, "disagree": 0}, "mean_difference": -0.1, "mean_absolute_difference_as_percent_of_the_mean_size": 7.2, "mean_absolute_difference_in_changes_between_members_as_percent_of_their_mean_size": 2.7}, "optB88-vdW against rev-vdW-DF2": {"on_each_member's_sign": {"agree": 2, "disagree": 0}, "on_each_pair's_order": {"agree": 1, "disagree": 0}, "mean_difference": 0.025, "mean_absolute_difference_as_percent_of_the_mean_size": 1.8, "mean_absolute_difference_in_changes_between_members_as_percent_of_their_mean_size": 0.4}, "RPBE against rev-vdW-DF2": {"on_each_member's_sign": {"agree": 1, "disagree": 0, "too_close_to_tell": 1}, "on_each_pair's_order": {"agree": 1, "disagree": 0}, "mean_difference": 0.235, "mean_absolute_difference_as_percent_of_the_mean_size": 17.0, "mean_absolute_difference_in_changes_between_members_as_percent_of_their_mean_size": 3.1}}}, {"quantity": "the barrier, as the rise from the reactants to the highest of them, the top and the products, in eV", "methods_and_checks": ["Plane-wave PAW DFT. rev-vdW-DF2 made the structures and vibrations, from starts that learned potentials proposed, and r²SCAN+rVV10, optB88-vdW and RPBE are single points on those structures. optB88-vdW is close kin to rev-vdW-DF2, so their agreement shows little, and RPBE has no dispersion, so it binds large fragments too weakly. A star marks what is adsorbed. Each fragment is alone in its cell on a clean face, where a film that grows is crowded and rough. Energies are electronic, with no zero-point energy unless they say so. Against 15 barriers of small molecules on Ru, Rh, Ir and NiAl, derived from measurements (three are those of functionals that match molecular beams, one of them RPBE), the mean absolute error was 0.41 eV (46% of the mean size) in rev-vdW-DF2, 0.50 (55%) in r²SCAN+rVV10, 0.35 (39%) in optB88-vdW and 0.16 (18%) in RPBE. On average rev-vdW-DF2 put the 7 from the gas 0.56 eV (77%) too low, the 5 splittings on the surface 0.29 eV (31%) too low and the 3 recombinations 0.28 eV (22%) too high. In rev-vdW-DF2, 29 differences between them of over 0.2 eV (0.87 on average) were 58% off, and 86% had the right sign. So rev-vdW-DF2 missed our pass mark (0.2 eV and 25%, with differences under 50% off and 85% right in sign). RPBE met it. Trends between faces are barely tested. No measured case had a halogen, a precursor or a large ligand, or was on Mo or a silicide. In all 26 whole reactions that were checked against tabulated enthalpies (of metal halides, carbonyls and RuO₄), all four methods put the way from the gaseous precursor to the film too far uphill, by a mean 1.6 to 1.9 eV a molecule (47% to 57% of the mean size). Their spread doesn't show this error, and how it's shared among the steps is unknown."], "members": [{"member": "Pt(111)", "note": "PtF6* is taken as it lands from the gas, with no full bond from its Pt to the slab. A form with one may be much lower, and may be the one in which it lands on another face.", "rev-vdW-DF2": 0.89, "r²SCAN+rVV10": 0.94, "optB88-vdW": 0.87, "RPBE": 0.94}, {"member": "PtSi(011)", "note": "Further bonds part past its top. PtF6* is taken as it lands from the gas, with no full bond from its Pt to the slab. A form with one may be much lower, and may be the one in which it lands on another face. On PET-MAD the molecule broke as it landed in 42 of 112 tries, so it probably also has a faster way to split than this one.", "rev-vdW-DF2": 0.02, "r²SCAN+rVV10": 0.06, "optB88-vdW": 0.01, "RPBE": 0.0}], "agreement": {"margin": 0.05, "all methods but RPBE": {"on_each_member's_sign": {"agree": 1, "disagree": 0, "too_close_to_tell": 1}, "on_each_pair's_order": {"agree": 1, "disagree": 0}}, "all methods": {"on_each_member's_sign": {"agree": 1, "disagree": 0, "too_close_to_tell": 1}, "on_each_pair's_order": {"agree": 1, "disagree": 0}}, "r²SCAN+rVV10 against rev-vdW-DF2": {"on_each_member's_sign": {"agree": 1, "disagree": 0, "too_close_to_tell": 1}, "on_each_pair's_order": {"agree": 1, "disagree": 0}, "mean_difference": 0.045, "mean_absolute_difference_as_percent_of_the_mean_size": 9.9, "mean_absolute_difference_in_changes_between_members_as_percent_of_their_mean_size": 1.1}, "optB88-vdW against rev-vdW-DF2": {"on_each_member's_sign": {"agree": 1, "disagree": 0, "too_close_to_tell": 1}, "on_each_pair's_order": {"agree": 1, "disagree": 0}, "mean_difference": -0.015, "mean_absolute_difference_as_percent_of_the_mean_size": 3.3, "mean_absolute_difference_in_changes_between_members_as_percent_of_their_mean_size": 1.1}, "RPBE against rev-vdW-DF2": {"on_each_member's_sign": {"agree": 1, "disagree": 0, "too_close_to_tell": 1}, "on_each_pair's_order": {"agree": 1, "disagree": 0}, "mean_difference": 0.015, "mean_absolute_difference_as_percent_of_the_mean_size": 7.7, "mean_absolute_difference_in_changes_between_members_as_percent_of_their_mean_size": 8.0}}}]}